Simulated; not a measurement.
{"series": "Ions by the loss of X from B(OH2)X2, in the gas", "what_changes": "the ligand X", "about": "These values are gathered from the members' own records, and the series may have further members that aren't given here. A pair of members is compared in the methods that have both. The methods disagree on it if two put it in opposite orders, each by more than any stated margin, and it's otherwise too close to tell if one is within that margin. Signs are counted likewise. A percentage is null where the mean size is within the margin. Agreement between methods doesn't show that they're right.", "quantities": [{"quantity": "the threshold at 0 K of dissociative attachment, with the electron on what is lost, in eV"}, {"quantity": "the threshold at 0 K of dissociative ionisation, in eV", "methods_and_checks": ["A threshold is the least energy that an electron has to bring for the parts at rest, with no barrier or resonance calculated, and a negative one means that the step gives out energy. Single points in PySCF, in a triple-zeta basis with diffuse functions (quadruple zeta for CCSD(T)), on ωB97X-D3(BJ) structures, with a shared spin–orbit shift and, unless the value is vertical, zero-point energy. A member may never have been made. Each ion has the lowest form that any start reached. Other isomers weren't searched for, and may lie lower. The check that follows covers only the members that are marked as within it. On 16 measured thresholds of dissociative ionisation (of halomethanes, three hydrides and three carbonyls), ωB97M-V is off by a mean of 0.25 eV (2.1%), which passes the limit of 3% that was set beforehand, as do its trends."], "members": [{"member": "e⁻ + BH2(OH2) → BH(OH2)⁺ + H + 2 e⁻ (X = H)", "B2GP-PLYP-D3(BJ)": 10.26}, {"member": "e⁻ + BMe2(OH2) → BMe(OH2)⁺ (rearranged) + CH3 + 2 e⁻ (X = Me)", "note": "BMe(OH2)⁺ has 1 new B–O contact at a bonding distance (1.46 Å). So this value isn't comparable with an intact ion's.", "PBE0-D3(BJ)": 9.6, "r²SCAN-D4": 9.46, "B2GP-PLYP-D3(BJ)": 9.5, "CCSD(T)": 9.66}, {"member": "e⁻ + BF2(OH2) → BF(OH2)⁺ (rearranged) + F + 2 e⁻ (X = F)", "note": "BF(OH2)⁺ has 1 new B–O contact at a bonding distance (1.47 Å). So this value isn't comparable with an intact ion's.", "ωB97M-V": 12.97, "PBE0-D3(BJ)": 12.93, "r²SCAN-D4": 13.04, "B2GP-PLYP-D3(BJ)": 12.93, "CCSD(T)": 13.02}, {"member": "e⁻ + BCl2(OH2) → BCl(OH2)⁺ (rearranged) + Cl + 2 e⁻ (X = Cl)", "note": "BCl(OH2)⁺ has 1 new B–O contact at a bonding distance (1.46 Å). So this value isn't comparable with an intact ion's.", "ωB97M-V": 11.0, "PBE0-D3(BJ)": 11.05, "r²SCAN-D4": 11.06, "B2GP-PLYP-D3(BJ)": 10.9, "CCSD(T)": 11.0}]}, {"quantity": "the threshold at 0 K of dissociative attachment, with the electron on what remains, in eV"}]}